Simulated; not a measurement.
{"series": "Ta on La's site in different crystals", "what_changes": "the host, in order of its band gap", "about": "These values are gathered from the members' own records, and the series may have further members that aren't given here. A pair of members is compared in the methods that have both. The methods disagree on it if two put it in opposite orders, each by more than any stated margin, and it's otherwise too close to tell if one is within that margin. Signs are counted likewise. A percentage is null where the mean size is within the margin. Agreement between methods doesn't show that they're right.", "quantities": [{"quantity": "the donor level, at which it stops being positive, in eV below the conduction-band bottom", "methods_and_checks": ["Each member is one guest atom in a supercell at one k-point, corrected for the cell's size, and usually by a larger cell in r²SCAN, which in narrow gaps has four. With VASP its structures were searched for in PBEsol and relaxed in r²SCAN, with rVV10 where that is named. The hybrids HSE06 and DD-RSH-CAM, in our DFT code, start mainly from those and from each other's, and r²SCAN's levels are set against HSE06's band edges, so the three aren't independent. Spin–orbit coupling is left out. Where an element has several sites, members may be on different ones. A value that isn't settled is left out, and the members' own records have further doubts. On 104 measured levels r²SCAN was 14% of the gap off on average, which passed our mark. It missed on 3d metals on a site and in Ge. On 105 measured levels HSE06 was 13% of the gap off on average, which passed our mark. It missed on 3d metals on a site, on interstitials and in Ge. On 98 measured levels DD-RSH-CAM was 16% of the gap off on average, which passed our mark. It missed on 3d metals on a site, on interstitials, in Ge, on single acceptors, on interstitial hydrogen and on 3d metals. The tests of the method as it's run here weren't blind: the calculation, and our rules for which values count, were refined after results on those cases had been seen, though nothing was fitted to them. In earlier blind tests against measurement, all three passed our mark on hydrogen and missed it on single donors, and r²SCAN passed it on 3d metals and missed it on single acceptors. A level in the gap is never negative, so the tally of signs says nothing here."], "members": [{"member": "La2O3 (Ia-3)", "note": "None is counted, though there may be one, in r²SCAN. It isn't settled in HSE06 and DD-RSH-CAM."}, {"member": "La2O3 (P-3m1)", "note": "It is (+2/0) in HSE06 and DD-RSH-CAM.", "r²SCAN": 0.96, "HSE06": 0.94, "DD-RSH-CAM": 1.24}, {"member": "LaAlO3 (R-3c)", "r²SCAN": 1.22, "HSE06": 1.37, "DD-RSH-CAM": 1.64}], "agreement": {"margin": 0.05, "all methods": {"on_each_member's_sign": {"agree": 2, "disagree": 0}, "on_each_pair's_order": {"agree": 1, "disagree": 0}}, "HSE06 against r²SCAN": {"on_each_member's_sign": {"agree": 2, "disagree": 0}, "on_each_pair's_order": {"agree": 1, "disagree": 0}, "mean_difference": 0.065, "mean_absolute_difference_as_percent_of_the_mean_size": 7.8, "mean_absolute_difference_in_changes_between_members_as_percent_of_their_mean_size": 65.4}, "DD-RSH-CAM against r²SCAN": {"on_each_member's_sign": {"agree": 2, "disagree": 0}, "on_each_pair's_order": {"agree": 1, "disagree": 0}, "mean_difference": 0.35, "mean_absolute_difference_as_percent_of_the_mean_size": 32.1, "mean_absolute_difference_in_changes_between_members_as_percent_of_their_mean_size": 53.8}}}, {"quantity": "the acceptor level, at which it turns negative, in eV above the valence-band top", "methods_and_checks": ["Each member is one guest atom in a supercell at one k-point, corrected for the cell's size, and usually by a larger cell in r²SCAN, which in narrow gaps has four. With VASP its structures were searched for in PBEsol and relaxed in r²SCAN, with rVV10 where that is named. The hybrids HSE06 and DD-RSH-CAM, in our DFT code, start mainly from those and from each other's, and r²SCAN's levels are set against HSE06's band edges, so the three aren't independent. Spin–orbit coupling is left out. Where an element has several sites, members may be on different ones. A value that isn't settled is left out, and the members' own records have further doubts. On 104 measured levels r²SCAN was 14% of the gap off on average, which passed our mark. It missed on 3d metals on a site and in Ge. On 105 measured levels HSE06 was 13% of the gap off on average, which passed our mark. It missed on 3d metals on a site, on interstitials and in Ge. On 98 measured levels DD-RSH-CAM was 16% of the gap off on average, which passed our mark. It missed on 3d metals on a site, on interstitials, in Ge, on single acceptors, on interstitial hydrogen and on 3d metals. The tests of the method as it's run here weren't blind: the calculation, and our rules for which values count, were refined after results on those cases had been seen, though nothing was fitted to them. In earlier blind tests against measurement, all three passed our mark on hydrogen and missed it on single donors, and r²SCAN passed it on 3d metals and missed it on single acceptors. A level in the gap is never negative, so the tally of signs says nothing here."], "members": [{"member": "La2O3 (Ia-3)", "note": "None is counted, though there may be one, in r²SCAN. It isn't settled in HSE06 and DD-RSH-CAM."}, {"member": "La2O3 (P-3m1)", "note": "It is (0/−2) in each method.", "r²SCAN": 4.61, "HSE06": 4.7, "DD-RSH-CAM": 5.44}, {"member": "LaAlO3 (R-3c)", "r²SCAN": 5.09, "HSE06": 5.22, "DD-RSH-CAM": 6.02}], "agreement": {"margin": 0.05, "all methods": {"on_each_member's_sign": {"agree": 2, "disagree": 0}, "on_each_pair's_order": {"agree": 1, "disagree": 0}}, "HSE06 against r²SCAN": {"on_each_member's_sign": {"agree": 2, "disagree": 0}, "on_each_pair's_order": {"agree": 1, "disagree": 0}, "mean_difference": 0.11, "mean_absolute_difference_as_percent_of_the_mean_size": 2.3, "mean_absolute_difference_in_changes_between_members_as_percent_of_their_mean_size": 8.3}, "DD-RSH-CAM against r²SCAN": {"on_each_member's_sign": {"agree": 2, "disagree": 0}, "on_each_pair's_order": {"agree": 1, "disagree": 0}, "mean_difference": 0.88, "mean_absolute_difference_as_percent_of_the_mean_size": 18.1, "mean_absolute_difference_in_changes_between_members_as_percent_of_their_mean_size": 20.8}}}, {"quantity": "formation energy from the elements at 0 K, with the Fermi level in mid-gap, in eV", "methods_and_checks": ["The guest comes from its element at 0 K, and any atom that it replaces returns to its own, so no compound limits their chemical potentials. The Fermi level is in the middle of HSE06's gap, and each method has its own lowest charge there. The elements have r²SCAN's structures and magnetic orders in each method, but for weak moments and moves worth under 0.05 eV, and any change that r²SCAN found in a larger supercell is added in each. Unless it's noted otherwise, the r²SCAN and rev-vdW-DF2 values are VASP's, shifted by our DFT code's difference from it on single points in r²SCAN. The HSE06 value comes from the same code and supercells as its levels, with no dispersion forces. The rev-vdW-DF2 value comes from single points in VASP on r²SCAN's structures and spins, at each charge within 0.5 eV of the lowest in r²SCAN. HSE06's and rev-vdW-DF2's formation energies haven't been checked against measurements."], "members": [{"member": "La2O3 (Ia-3)", "note": "HSE06's value rests on elemental La and Ta, and a hybrid is poorly suited to a metal with partly filled d bands. The shift of VASP's values is 0.22 eV downwards.", "r²SCAN": 0.4, "HSE06": 0.4, "rev-vdW-DF2": 0.77}, {"member": "La2O3 (P-3m1)", "note": "HSE06's value rests on elemental La and Ta, and a hybrid is poorly suited to a metal with partly filled d bands. The shift of VASP's values is 0.21 eV downwards.", "r²SCAN": 1.08, "HSE06": 0.88, "rev-vdW-DF2": 1.52}, {"member": "LaAlO3 (R-3c)", "note": "HSE06's value rests on elemental La and Ta, and a hybrid is poorly suited to a metal with partly filled d bands. The shift of VASP's values is 0.23 eV downwards.", "r²SCAN": 4.51, "HSE06": 4.44, "rev-vdW-DF2": 4.52}], "agreement": {"margin": 0.1, "all methods": {"on_each_member's_sign": {"agree": 3, "disagree": 0}, "on_each_pair's_order": {"agree": 3, "disagree": 0}}, "HSE06 against r²SCAN": {"on_each_member's_sign": {"agree": 3, "disagree": 0}, "on_each_pair's_order": {"agree": 3, "disagree": 0}, "mean_difference": -0.09, "mean_absolute_difference_as_percent_of_the_mean_size": 4.5, "mean_absolute_difference_in_changes_between_members_as_percent_of_their_mean_size": 4.9}, "rev-vdW-DF2 against r²SCAN": {"on_each_member's_sign": {"agree": 3, "disagree": 0}, "on_each_pair's_order": {"agree": 3, "disagree": 0}, "mean_difference": 0.273, "mean_absolute_difference_as_percent_of_the_mean_size": 13.7, "mean_absolute_difference_in_changes_between_members_as_percent_of_their_mean_size": 10.5}}}]}